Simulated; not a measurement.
{"formula": "Ba2YInTe5", "space_group": "Cmc2_1", "property": "the gap and the moments in a hybrid functional", "method": {"name": "a hybrid functional, starting from the crystal as relaxed in r²SCAN+rVV10", "program": "dft", "settings": {"hybrid": "r2SCAN0"}, "run_in": "r²SCAN0", "as_run": ["The DFT code calculated the crystal as relaxed in r²SCAN+rVV10, with no atom moved, in r²SCAN0, which has 25% exact exchange at every range, with the rest of exchange and correlation from r²SCAN."], "in_general": "Bands and any moments are made self-consistent in the hybrid from the ground state's magnetic order, with atoms held and without spin–orbit coupling. The less a crystal screens, the more exact exchange it needs. In our tests against 125 nonmagnetic solids' measured gaps, HSE06 was mostly nearer where PBE0 gave under 5 eV, which averaged 0.5 too wide. PBE0 was nearer above. Beyond 6.5 eV both fell short. The DFT code gives the levels and the moments, and our own scripts find the band edges among them.", "caveats": ["Spin–orbit coupling, which is left out, may narrow this gap. In our tests on 257 tellurides, pooled over methods from PBE and r²SCAN to hybrids and G₀W₀, it took 0.2 eV off the gap in the median, and up to 0.6."]}, "notes": ["The DFT code calculated the crystal as relaxed in r²SCAN+rVV10, with no atom moved, in r²SCAN0, which has 25% exact exchange at every range, with the rest of exchange and correlation from r²SCAN."], "structure": {"cell": {"a": 4.545, "b": 20.228, "c": 14.189}, "sites": [["Ba", "4a", 0, 0.1191, 0], ["Ba", "4a", 0, 0.1304, 0.3663], ["Y", "4a", 0, 0.2088, 0.6642], ["In", "4a", 0, 0.444, 0.249], ["Te", "4a", 0, 0.049, 0.6316], ["Te", "4a", 0, 0.2922, 0.0207], ["Te", "4a", 0, 0.3097, 0.3174], ["Te", "4a", 0, 0.3563, 0.681], ["Te", "4a", 0, 0.4956, 0.921]], "relaxed_in": "r²SCAN+rVV10", "starting_structure": "a measured one from the Crystallography Open Database"}, "values": {"band_gap_by_r²SCAN0_in_eV": 2.24}, "notes_on_the_results": {"notes": ["Band gap (r²SCAN0): 2.24 eV, direct, at Γ. Spin–orbit coupling, which is left out, may narrow this gap. In our tests on 257 tellurides, pooled over methods from PBE and r²SCAN to hybrids and G₀W₀, it took 0.2 eV off the gap in the median, and up to 0.6. r²SCAN+rVV10's own gap is 1.06 eV, and direct."]}, "run_times": {"this_calculation": ["r²SCAN0 single point with band energies (18 atoms, 24 k-points, bands at 2 k-points): 51 s on 32 vCPUs (AMD EPYC)."]}}